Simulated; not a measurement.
{"formula": "CaAgTaS4", "space_group": "Cmcm", "property": "electric field gradients and quadrupole couplings", "method": {"name": "r²SCAN+rVV10", "program": "dft", "known_error": "In our tests on 74 crystals, 83 quadrupole couplings of various elements lay typically 10% from the measured ones, and within 25% four times in five, though small ones can be far off."}, "notes": ["The gradients are for atoms at rest. Vzz is the tensor's principal value of largest size. A coupling is the size of eQVzz/h, for the isotope's tabulated quadrupole moment Q (Stone, IAEA, INDC(NDS)-0833, 2021). A site's number counts its element's sites in the structure's order.", "Spin–orbit coupling is left out, which can move the gradients at and beside Ta. In our tests it moved some heavy elements' by next to nothing, and Bi's in Bi₂Se₃ by over half.", "The remaining notes are on the crystal's structure and ground state.", "r²SCAN+rVV10 puts Cu's and Ag's filled d levels too high, so such a compound's gap is typically 0.6 to 1.1 eV too narrow, and can close."], "structure": {"cell": {"a": 7.614, "b": 11.289, "c": 8.081}, "sites": [["Ag", "4c", 0, 0.3631, 0.25], ["Ca", "4a", 0, 0, 0], ["Ta", "4c", 0, 0.6385, 0.25], ["S", "8f", 0, 0.2487, 0.521], ["S", "8g", 0.2473, 0.5191, 0.25]], "relaxed_in": "r²SCAN+rVV10", "starting_structure": "a calculated one from the Alexandria database"}, "values": {"sites": {"Ag": {"Vzz_1e21_V_per_m2": -3.43, "asymmetry": 0.61}, "Ca": {"Vzz_1e21_V_per_m2": 0.7, "asymmetry": 0.45, "isotope": "43Ca", "quadrupole_coupling_size_MHz": 0.688, "highest_NQR_line_MHz": 0.144}, "Ta": {"Vzz_1e21_V_per_m2": 5.56, "asymmetry": 0.41, "isotope": "181Ta", "quadrupole_coupling_size_MHz": 426, "highest_NQR_line_MHz": 89.7}, "S1": {"Vzz_1e21_V_per_m2": 3.48, "asymmetry": 0.01, "Vzz_axis": "at 60° to its shortest bond (to Ta)", "isotope": "33S", "quadrupole_coupling_size_MHz": 5.85, "highest_NQR_line_MHz": 2.92}, "S2": {"Vzz_1e21_V_per_m2": -4.02, "asymmetry": 0.64, "Vzz_axis": "along c", "isotope": "33S", "quadrupole_coupling_size_MHz": 6.74, "highest_NQR_line_MHz": 3.59}}}, "ground_state": {"method": "r²SCAN+rVV10", "program": "dft", "energy_above_hull_meV_per_atom": 78, "magnetic_order": "none"}, "notes_on_the_results": {"notes": ["By Löwdin's projections, S1's p orbital along the axis of Vzz holds 1.56 electrons, and the two across it 1.58 each on average; S2's p orbital along the axis of Vzz holds 1.68 electrons, and the two across it 1.56 each on average. These counts move charge from anions to cations, so they compare only between sites with like neighbours, and to about 0.03 electron. In our tests an imbalance of under 0.2 electron followed the gradient poorly."]}, "run_times": {"this_property": ["r²SCAN+rVV10 single point with electric field gradients (14 atoms, 128 k-points): 27 s on 4 vCPUs (AMD EPYC).", "r²SCAN+rVV10 single point (14 atoms, 128 k-points): 35 s on 4 vCPUs (AMD EPYC).", "Together these used 4.1 vCPU-minutes."]}}